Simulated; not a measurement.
{"formula": "Hf5Ir3", "space_group": "P6_122", "property": "Bader charges", "method": {"name": "r²SCAN, with Bader's analysis of the density", "program": "our DFT code", "known_error": "In our tests on over 100 crystals, our DFT code's and VASP's mean charges of an element differed by 0.01 e in the median, and by about 0.3 e at most, in perchlorates, where our DFT code's match a calculation with all the electrons."}, "notes": ["Sites are numbered by element in the order of the structure's list, and are given only where an element's atoms differ by 0.05 e or more.", "A Bader charge is not an oxidation state: in a salt it's usually smaller, and in an alloy it also counts how the atoms share the space.", "Our own script averages the atoms' charges, and gives any maximum of the density on a bond between two like atoms of a non-metal or metalloid to those atoms.", "Electrons between the atoms, as in an electride, count as an atom's unless the density has a maximum there.", "The values leave out spin–orbit coupling."], "values": {"mean_charges_e": {"Hf": 1.44, "Ir": -2.4}, "charges_of_unlike_sites_e": {"Hf1": 1.45, "Hf2": 1.48, "Hf3": 1.54, "Hf4": 1.37, "Ir1": -2.34, "Ir2": -2.44}, "mean_basin_volumes_Å3": {"Hf": 14.8, "Ir": 25.9}}, "structure": {"cell": {"a": 7.881, "c": 16.922}, "sites": [["Hf", "6a", 0.2497, 0, 0], ["Hf", "6b", 0.3793, 0.7586, 0.25], ["Hf", "6b", 0.6564, 0.3128, 0.25], ["Hf", "12c", 0.0105, 0.2374, 0.9922], ["Ir", "6a", 0.6209, 0, 0], ["Ir", "12c", 0.0273, 0.4193, 0.1906]], "relaxed_in": "r²SCAN", "starting_structure": "a calculated one from the Materials Cloud three-dimensional crystals database, as copied in the data set Massive Atomic Diversity"}, "ground_state": {"method": "r²SCAN", "program": "our DFT code", "energy_above_hull_meV_per_atom": 4, "magnetic_order": "none"}, "run_times": {"this_property": ["Our DFT code, r²SCAN single point with Bader charges (48 atoms, 147 k-points): 8.3 min on 16 vCPUs (Intel Xeon)."]}}